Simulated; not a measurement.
{"material": "GaN with Ca on 8.33% of the cation sites and Si on 8.33% of the cation sites, as a (0001) film at -2% biaxial strain", "wanted": "its permittivity, stiffness and piezoelectric constants", "series": ["GaN with 4 X on cation sites and 4 Si on cation sites, in a cell of 48 formula units, as a film at -2% strain: the element X changes", "GaN with 4 Ca on cation sites and 4 X on cation sites, in a cell of 48 formula units, as a film at -2% strain: the element X changes", "GaN with 4 Ca on cation sites and 4 Si on cation sites, in a cell of 48 formula units, as a film: the strain changes", "GaN with n Ca on cation sites and n Si on cation sites, in a cell of 48 formula units, as a film at -2% strain: the number n changes"], "method": "Plane-wave PAW DFT in our DFT code, at 0 K, in a neutral periodic cell of 48 formula units, Ga40Ca4Si4N48, with a smooth cutoff centred at 570 eV (510 in HSE06). Structures were searched with the learned potential PET-MAD, and relaxed on the forces of r²SCAN+rVV10. The cations are in one fixed quasi-random arrangement. The film is a bulk cell with no surfaces, whose plane is held at this strain from the same composition's stress-free wurtzite phase (positive is tensile). Its height is free. Values in r²SCAN, PBEsol and LDA are each relaxed again in that functional, on its own lattice. Gaps are between the last filled and the first empty level on four k-points that include Γ, after a search for lower electronic states, and HSE06's are on the r²SCAN+rVV10 structures. Optical permittivities and Born charges are by perturbation theory, on k-points that our DFT code refines. The ions' harmonic response, the stiffness and the Berry phases are by finite differences on a shifted 2×2×2 k-mesh.", "definitions": "Permittivities are relative and at fixed strain, stiffnesses are at fixed field, and piezoelectric constants are the proper ones. All are those of one domain, with no part from moving walls, hopping defects or a change of phase. Axis 3 is c, from a cation to the anion that it bonds along c, and the tensors are averaged about it. d33f = e33/C33 and e31f = e31 − e33·C13/C33 are a clamped film's, kt² = e33²/(e33² + ε₀·ε33·C33), and the sound speed is the longitudinal one at open circuit. Stiffnesses are the slopes of the stress in the strained state, and C13 is that of σ3. The effective polar frequency is that at which one vibration with all the Born charges' strength would give the ions' part of the permittivity. The shifts are means along axis 3, for a field or a strain along it, and linearity is tested only there. Coordinations are Hoppe's effective ones.", "known_errors": ["Mean errors of r²SCAN+rVV10 against measurements at room temperature, with marks that were set beforehand: undoped wurtzites' stiffness, 5% on 15 values (mark 10%); undoped wurtzites' piezoelectric constants, 17% on 6 values (mark 20%); undoped wurtzites' static permittivity, 8% on 5 values (mark 15%); d33 in wurtzite alloys other than AlScN, 57% on 4 values (mark 30%), which misses; their gain in d33, 37% on 6 changes with doping (mark 50%); wurtzites' optical permittivity, 12% on 11 values (mark 10%) and 37% on 5 changes with doping (mark 50%), which misses.", "For GaN alone, the sizes were off by these amounts: static permittivity +0 to +1% (2 values); stiffness −2 to +5% (5 values); optical permittivity +1% (1 value).", "Most alloys' measured values are films' or resonators', and laboratories differ by up to about half, so that error may not all be the method's. Strained films, GaN's piezoelectric constants and hosts other than AlN, GaN and ZnO weren't checked against measurements.", "Against denser k-meshes, in three alloys, the semilocal permittivities, stiffnesses and e33 moved by 0.2% at most, and the shears' e by under 2%.", "In 8 polar cells VASP, along our DFT code's patterns of shifts, differed on average by 12.6% in the ions' part of ε33, 1.2% in e33 and 0.3% in C33.", "In 12 nitride alloys, the standard deviation between two or three quasi-random arrangements was 0 to 8% in e33, 1 to 12% in d33f and 0 to 5% in ε33."], "phases": {"wurtzite": {"static_permittivity_33": {"r²SCAN+rVV10": 10.88, "r²SCAN": 10.98, "PBEsol": 11.55, "LDA": 11.1}, "static_permittivity_11": {"r²SCAN+rVV10": 9.55, "r²SCAN": 9.6, "PBEsol": 10.12, "LDA": 9.77}, "optical_permittivity_33": {"r²SCAN+rVV10": 5.57, "r²SCAN": 5.55, "PBEsol": 6.06, "LDA": 5.89}, "optical_permittivity_11": {"r²SCAN+rVV10": 5.26, "r²SCAN": 5.25, "PBEsol": 5.72, "LDA": 5.57}, "e33_C_per_m2": {"r²SCAN+rVV10": 0.48, "r²SCAN": 0.41, "PBEsol": 0.45, "LDA": 0.53}, "e31_C_per_m2": {"r²SCAN+rVV10": -0.56, "r²SCAN": -0.53, "PBEsol": -0.55, "LDA": -0.58}, "e15_C_per_m2": {"r²SCAN+rVV10": -0.48, "r²SCAN": -0.45, "PBEsol": -0.46, "LDA": -0.49}, "d33f_pm_per_V": {"r²SCAN+rVV10": 1.25, "r²SCAN": 1.09, "PBEsol": 1.26, "LDA": 1.36}, "e31f_C_per_m2": {"r²SCAN+rVV10": -0.7, "r²SCAN": -0.65, "PBEsol": -0.69, "LDA": -0.74}, "thickness_coupling_kt2_percent": {"r²SCAN+rVV10": 0.6, "r²SCAN": 0.5, "PBEsol": 0.6, "LDA": 0.7}, "C33_GPa": {"r²SCAN+rVV10": 383, "r²SCAN": 377, "PBEsol": 362, "LDA": 387}, "C11_GPa": {"r²SCAN+rVV10": 350, "r²SCAN": 348, "PBEsol": 331, "LDA": 351}, "C12_GPa": {"r²SCAN+rVV10": 152, "r²SCAN": 148, "PBEsol": 144, "LDA": 155}, "C13_GPa": {"r²SCAN+rVV10": 113, "r²SCAN": 109, "PBEsol": 107, "LDA": 117}, "C44_GPa": {"r²SCAN+rVV10": 76, "r²SCAN": 78, "PBEsol": 72, "LDA": 76}, "sound_speed_along_c_km_per_s": {"r²SCAN+rVV10": 8.19, "r²SCAN": 8.14, "PBEsol": 7.98, "LDA": 8.15}, "gap_eV": {"r²SCAN+rVV10": 2.11, "r²SCAN": 2.11, "PBEsol": 1.65, "LDA": 1.86, "HSE06": 3.04}, "lattice_constants_A": {"r²SCAN+rVV10": [3.137, 5.275], "r²SCAN": [3.144, 5.284], "PBEsol": [3.142, 5.284], "LDA": [3.113, 5.238]}, "what_explains_them_in_r²SCAN+rVV10": {"c_over_a": 1.682, "mean_u": 0.3715, "least_and_most_buckling_of_a_column_A": [0.52, 0.81], "volume_per_cation_site_A3": 22.48, "density_g_per_cm3": 5.747, "by_element": {"Ga": {"coordination": 3.9, "bond_A": 1.927, "bader_charge_e": 1.66, "born_charge_11_33_e": [2.62, 2.78], "shift_against_N_pm_per_MV_per_cm": 0.25, "shift_against_N_pm_per_percent_of_strain": 0.59}, "Ca": {"coordination": 4.0, "bond_A": 2.213, "bader_charge_e": 1.43, "born_charge_11_33_e": [2.2, 2.26], "shift_against_N_pm_per_MV_per_cm": 0.17, "shift_against_N_pm_per_percent_of_strain": 2.11}, "Si": {"coordination": 3.9, "bond_A": 1.776, "bader_charge_e": 3.14, "born_charge_11_33_e": [3.18, 3.29], "shift_against_N_pm_per_MV_per_cm": 0.14, "shift_against_N_pm_per_percent_of_strain": 0.51}, "N": {"coordination": 3.7, "bond_A": 1.911, "bader_charge_e": -1.77, "born_charge_11_33_e": [-2.63, -2.78]}}, "mean_stress_in_the_plane_GPa": -8.3, "effective_polar_frequency_11_33_per_cm": [563, 534], "ions'_part_of_the_permittivity_33": {"linear": 5.31, "between fields of ±1 MV/cm": 5.31}, "with_the_ions_clamped": {"e33_C_per_m2": -0.89, "C33_GPa": 469}, "ions'_part_of_e33_C_per_m2": {"linear": 1.37, "between strains of ±0.5%": 1.37}}}}, "changes": {"from": "GaN with Ca on 8.33% of the cation sites and Si on 8.33% of the cation sites, as a (0001) film at 0% biaxial strain", "the wurtzite phase's static permittivity along c": {"r²SCAN+rVV10": -0.13, "r²SCAN": -0.12, "PBEsol": -0.15, "LDA": -0.15, "methods_agree_on_the_sign": "yes"}, "the wurtzite phase's e33, in C/m²": {"r²SCAN+rVV10": -0.32, "r²SCAN": -0.32, "PBEsol": -0.32, "LDA": -0.31, "methods_agree_on_the_sign": "yes"}, "the wurtzite phase's d33 with its plane clamped, in pm/V": {"r²SCAN+rVV10": -1.07, "r²SCAN": -1.07, "PBEsol": -1.13, "LDA": -1.08, "methods_agree_on_the_sign": "yes"}, "the wurtzite phase's thickness coupling kt², in %": {"r²SCAN+rVV10": -1.3, "r²SCAN": -1.1, "PBEsol": -1.2, "LDA": -1.3, "methods_agree_on_the_sign": "yes"}, "the wurtzite phase's C33, in GPa": {"r²SCAN+rVV10": 40, "r²SCAN": 38, "PBEsol": 38, "LDA": 41, "methods_agree_on_the_sign": "yes"}}, "r²SCAN+rVV10_structure_of_the_wurtzite_phase": {"cell_A": [[9.411, 0.0, 0.0], [0.0, 10.867, 0.0], [0.0, 0.0, 10.55]], "fractional_positions": {"Ga": "0.9984 0.9993 0.9995; 0.1657 0.2492 0.9956; 0.9994 0.1679 0.2485; 0.1624 0.4133 0.2528; 0.0015 0.9997 0.5002; 0.1677 0.2533 0.4996; 0.9974 0.1681 0.7485; 0.1687 0.4152 0.7403; 0.0035 0.4989 0.9962; 0.1670 0.7504 0.0069; 0.9972 0.6638 0.2539; 0.1663 0.9170 0.2496; 0.9992 0.5008 0.5014; 0.1591 0.7505 0.4982; 0.9999 0.6671 0.7491; 0.1595 0.9159 0.7567; 0.3335 0.9959 0.9945; 0.4999 0.2554 0.0044; 0.3320 0.1674 0.2443; 0.4991 0.4172 0.2497; 0.4951 0.2526 0.4953; 0.3332 0.1610 0.7540; 0.3277 0.5006 0.0125; 0.4995 0.7430 0.0046; 0.5037 0.9182 0.2530; 0.5067 0.7476 0.4941; 0.5022 0.9123 0.7518; 0.8316 0.2581 0.9946; 0.6663 0.1680 0.2557; 0.6666 0.9987 0.5026; 0.8343 0.2492 0.4975; 0.6661 0.1685 0.7410; 0.8353 0.4188 0.7468; 0.6704 0.5024 0.0028; 0.8343 0.7482 0.9959; 0.8314 0.9180 0.2577; 0.6689 0.5011 0.4951; 0.8344 0.7511 0.5014; 0.6717 0.6676 0.7445; 0.8388 0.9146 0.7465", "Ca": "0.3339 0.0061 0.5090; 0.5009 0.4098 0.7577; 0.3339 0.6689 0.7552; 0.6677 0.0080 0.9917", "Si": "0.3334 0.6610 0.2536; 0.3290 0.4980 0.4917; 0.8356 0.4180 0.2502; 0.6701 0.6640 0.2538", "N": "0.9963 0.9997 0.1854; 0.1637 0.2522 0.1805; 0.0013 0.1689 0.4331; 0.1714 0.4250 0.4349; 0.0004 0.0050 0.6844; 0.1662 0.2469 0.6855; 0.9960 0.1680 0.9360; 0.1700 0.4164 0.9320; 0.9878 0.4935 0.1899; 0.1784 0.7393 0.1986; 0.9953 0.6625 0.4345; 0.1502 0.9074 0.4257; 0.0017 0.4993 0.6845; 0.1471 0.7600 0.6763; 0.0038 0.6641 0.9403; 0.1630 0.9146 0.9446; 0.3352 0.9967 0.1843; 0.5027 0.2519 0.1893; 0.3293 0.1909 0.4197; 0.4901 0.4281 0.4358; 0.3297 0.9934 0.7176; 0.4944 0.2259 0.6705; 0.3354 0.1685 0.9411; 0.4979 0.4255 0.9734; 0.3276 0.5084 0.2011; 0.5028 0.7280 0.2023; 0.3325 0.6536 0.4247; 0.5158 0.9059 0.4290; 0.3193 0.4923 0.6494; 0.5215 0.7558 0.6703; 0.3300 0.6634 0.9665; 0.4848 0.8985 0.9339; 0.6696 0.0026 0.2022; 0.8308 0.2673 0.1891; 0.6663 0.1697 0.4381; 0.8353 0.4154 0.4182; 0.6707 0.9990 0.6899; 0.8349 0.2542 0.6802; 0.6640 0.1998 0.9198; 0.8360 0.4239 0.9340; 0.6830 0.5067 0.2006; 0.8191 0.7434 0.1910; 0.6730 0.6637 0.4189; 0.8345 0.9169 0.4409; 0.6852 0.5076 0.6719; 0.8365 0.7491 0.6837; 0.6670 0.6651 0.9353; 0.8533 0.9045 0.9264"}}, "run_times": ["one phase's search with PET-MAD, and its r²SCAN+rVV10 relaxations in our DFT code, 2 runs (96 atoms): 148 to 157 s each on 8 vCPUs (AMD EPYC).", "one phase's r²SCAN+rVV10 relaxations in our DFT code as a clamped film, with starts and steps from PET-MAD (96 atoms): 205 s on 8 vCPUs (Intel Xeon).", "r²SCAN+rVV10 relaxations and responses to fields and strains, for 1 phase, in our DFT code (96 atoms): 3,414 s on 16 vCPUs (Intel Xeon).", "the phases relaxed again in r²SCAN, in our DFT code, with steps from PET-MAD (96 atoms): 140 s on 8 vCPUs (Intel Xeon).", "r²SCAN relaxations and responses to fields and strains, for 1 phase, in our DFT code (96 atoms): 2,513 s on 16 vCPUs (Intel Xeon).", "the phases relaxed again in PBEsol, in our DFT code, with steps from PET-MAD (96 atoms): 126 s on 8 vCPUs (Intel Xeon).", "PBEsol relaxations and responses to fields and strains, for 1 phase, in our DFT code (96 atoms): 4,996 s on 16 vCPUs (AMD EPYC).", "the phases relaxed again in LDA, in our DFT code, with steps from PET-MAD (96 atoms): 105 s on 8 vCPUs (Intel Xeon).", "LDA relaxations and responses to fields and strains, for 1 phase, in our DFT code (96 atoms): 1,488 s on 16 vCPUs (AMD EPYC).", "HSE06 single points in our DFT code, with a search for lower electronic states (96 atoms): 18 s on one H100."]}